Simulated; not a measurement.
{"formula": "Y4MnOS6", "space_group": "P6_3mc", "property": "magnetic ordering temperature, exchange couplings and magnons", "method": {"name": "r²SCAN fit to collinear orders' energies, with a classical Monte Carlo", "program": "The DFT code and UppASD 6.0.2", "known_error": "On insulators in our tests, it came within a quarter of the measured ordering temperature for 8 of 17, and was mostly too high."}, "notes": ["These values belong to the calculated collinear order, which may well not be the real one, and another order would have others.", "The couplings are from the energies of collinear orders, with the relaxed crystal held. 10 runs were made, in cells of up to 48 atoms. The k-meshes have 12 to 36 points.", "The Curie–Weiss temperature is much rougher than an ordering temperature, and can have the wrong sign where couplings compete.", "A coupling's neighbours are the number of such pairs that an atom of its first site has, on average.", "With the same couplings, quantum spins S would have mean-field and Curie–Weiss temperatures (S + 1)/S times as large as these classical ones.", "For Cr, Mn, Fe and Ni, r²SCAN's couplings are about 1.2 to 2.2 times too strong (judging by Alaei et al., arXiv:2504.15764). Classical spins order too low, which partly hides that in the temperature.", "The remaining notes are on the crystal's structure and ground state.", "r²SCAN can choose the wrong magnetic order, or give one to a crystal that really has none."], "caution": "Some of these results are doubtful; see the notes after them.", "values": {"neel_temperature_K": null, "mean_field_temperature_K": 203, "curie_weiss_temperature_K": -217, "model_keeps_the_order": true, "magnon_bandwidth_meV": 20, "fastest_magnon_speed_km_per_s": 10, "mean_spins_with_what_they_induce_μB": {"Mn": 5.0}, "chief_couplings": [{"pair": "Mn–Mn", "distance_Å": 3.27, "neighbours": 2, "spins": "opposed", "J_meV": -27.1}, {"pair": "Mn–Mn", "distance_Å": 6.55, "neighbours": 2, "spins": "parallel", "J_meV": -0.9}]}, "structure": {"cell": {"a": 9.089, "c": 6.547}, "sites": [["Y", "2b", "1/3", "2/3", 0], ["Y", "6c", 0.2001, 0.7999, 0.4685], ["Mn", "2a", 0, 0, 0.2978], ["O", "2b", "1/3", "2/3", 0.3418], ["S", "6c", 0.1274, 0.8726, 0.0728], ["S", "6c", 0.4663, 0.5337, 0.745]], "relaxed_in": "r²SCAN", "starting_structure": "a guess, made by putting other elements into another crystal's structure, and relaxing or resizing it with learned potentials"}, "ground_state": {"method": "r²SCAN", "program": "dft", "energy_above_hull_meV_per_atom": 53, "magnetic_order": "antiferromagnetic"}, "notes_on_the_results": {"notes": ["They are fitted to E = −Σ J e·e over pairs of unit vectors, so a positive J favours parallel spins. There are 3 couplings, out to 9.1 Å, which take in those of longer bonds. Of the couplings, 1 is too small to tell from none, and taken as none. The fit misses the energies by 0.16 meV per spin, where those energies span 54 meV per spin.", "All of one atom's couplings add up to: Mn +52.4 meV. In such a sum each counts as positive where it favours this order. In the model, parallel spins lie 54 meV per spin above this order, with the structure held.", "In the model this order is stable against every small turn, so no spiral, canting or other order lies lower.", "In a classical Monte Carlo (UppASD) it orders at 6.0 K, against 203 K in mean field. Its couplings of over a twentieth of the strongest join the spins only into chains. The Monte Carlo's figure then rests on what little holds the order together, and on the shape of the sample that was simulated, so it isn't given as a value. Whether and where the real crystal orders would also depend on quantum fluctuations and on the anisotropy, which is left out.", "The magnons are from linear spin-wave theory without anisotropy. The long waves' speed in the slowest direction couldn't be settled.", "The remaining notes are on the crystal's structure and ground state.", "Without a U, the gap in r²SCAN of a compound with moments on an open d shell can be several times too narrow."]}, "run_times": {"this_property": ["r²SCAN single point, 2 runs (24 atoms, 36 k-points, spin-polarised): 42 to 46 s each on 4 vCPUs (AMD EPYC).", "r²SCAN single point, 8 runs (48 atoms, spin-polarised): from 22 s to 38 s (both of those: 12 k-points) on 16 vCPUs (AMD EPYC), summing to 4.1 min.", "UppASD, classical Heisenberg Monte Carlo temperature scan with the model's ground state and spin waves (2 spins and 4 couplings per cell, supercells of some thousands of spins): 24 s on 16 vCPUs (Intel Xeon).", "Together these used 78 vCPU-minutes."]}}